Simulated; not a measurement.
{"formula": "C6H4N3NaO3S", "space_group": "P2_1/c", "property": "orbital make-up of the electronic states", "method": {"name": "r²SCAN+rVV10, with Löwdin's projections of the states", "program": "our DFT code", "known_error": "In our tests on 61 crystals, our DFT code and VASP agreed within 0.05 eV on a centre and 1 point on a share nine times in ten, but another choice of orbitals often changes a share by 10 to 60% of itself, and typically moves a centre by 0.1 eV, or by 0.3 for an early metal's d and 0.7 for a metal's p."}, "notes": ["Our DFT code projects the states on free atoms' orbitals, made orthogonal by Löwdin's method, and our own script averages over energy, so counts and shares are approximate.", "A shell's centre is the mean energy of the middle 80% of its filled states, over all its element's atoms, and its marks are the means around their 10% and 90% points. Its count includes its share of the bonds, so a formally empty shell has one too.", "What a shell has below the lowest energy that is counted, as in the 2s bands of N, O and F, is left out, so its count can be short.", "Energies are from the valence-band top, and states are counted down to −12 eV. A shell may have gaps between its marks, so its centre is a mean and needn't be a level. Weight in a distant band can pull a mark far out, and the centre too.", "The shares of the highest filled and the lowest empty state are means over any states that are degenerate with them. Those within 0.3 eV can differ, since a flatter band nearby can outweigh that state.", "The rest of the states lies in shells that aren't named, such as most elements' outer s, or in no orbital, as between the atoms. Most metals' empty p shells aren't projected on, so their neighbours' counts and shares take in part of that weight.", "The remaining notes are on the crystal's structure and ground state.", "The gap in r²SCAN+rVV10 is typically 20 to 30% too narrow, by our tests."], "values": {"filled_shells": {"C 2p": {"electrons_per_atom": 2.8, "centre_eV": -4.61, "lower_mark_eV": -9.3, "upper_mark_eV": -0.9}, "O 2p": {"electrons_per_atom": 4.9, "centre_eV": -3.29, "lower_mark_eV": -6.8, "upper_mark_eV": -1.2}, "N 2p": {"electrons_per_atom": 2.9, "centre_eV": -5.3, "lower_mark_eV": -8.0, "upper_mark_eV": -1.1}, "H 1s": {"electrons_per_atom": 0.7, "centre_eV": -5.75, "lower_mark_eV": -9.7, "upper_mark_eV": -3.1}, "S 3p": {"electrons_per_atom": 1.3, "centre_eV": -6.56, "lower_mark_eV": -8.1, "upper_mark_eV": -4.3}}, "shares_within_0.3_eV_of_the_valence_band_top_percent": {"C 2p": 53, "N 2p": 39, "O 2p": 7, "the rest": 1}, "shares_within_0.3_eV_of_the_conduction_band_bottom_percent": {"N 2p": 52, "C 2p": 38, "O 2p": 2, "S 3p": 1, "H 1s": 1, "the rest": 8}, "shares_of_the_highest_filled_state_percent": {"C 2p": 48, "N 2p": 44, "O 2p": 7, "the rest": 1}, "shares_of_the_lowest_empty_state_percent": {"N 2p": 47, "C 2p": 42, "O 2p": 2, "S 3p": 1, "the rest": 8}}, "structure": {"cell": {"a": 17.652, "b": 8.207, "c": 5.813, "beta": 92.23}, "sites": [["Na", "4e", 0.0185, 0.1866, 0.1328], ["C", "4e", 0.1957, 0.5036, 0.2415], ["C", "4e", 0.2117, 0.586, 0.4475], ["C", "4e", 0.2521, 0.0822, 0.6322], ["C", "4e", 0.2847, 0.5842, 0.5437], ["C", "4e", 0.3253, 0.0851, 0.7291], ["C", "4e", 0.3415, 0.0018, 0.9347], ["O", "4e", 0.0539, 0.0558, 0.8113], ["O", "4e", 0.0804, 0.672, 0.0696], ["O", "4e", 0.1005, 0.1067, 0.4308], ["N", "4e", 0.4166, 0.0126, 0.0247], ["N", "4e", 0.4336, 0.5685, 0.6971], ["N", "4e", 0.4567, 0.6371, 0.8533], ["H", "4e", 0.1673, 0.651, 0.5323], ["H", "4e", 0.2385, 0.1472, 0.4738], ["H", "4e", 0.297, 0.6482, 0.7043], ["H", "4e", 0.3701, 0.1518, 0.6483], ["S", "4e", 0.1015, 0.5042, 0.1267]], "relaxed_in": "r²SCAN+rVV10", "starting_structure": "a measured one from the Crystallography Open Database"}, "ground_state": {"method": "r²SCAN+rVV10", "program": "our DFT code", "energy_above_hull_meV_per_atom": 307, "magnetic_order": "none"}, "run_times": {"this_property": ["Our DFT code, r²SCAN+rVV10 single point with density of states (72 atoms, 45 k-points, 280-point k-mesh for the density of states): 3.0 min on 16 vCPUs (AMD EPYC)."]}}